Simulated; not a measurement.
{"formula": "VTe2", "space_group": "C2/m", "property": "orbital make-up of the electronic states", "method": {"name": "r²SCAN+rVV10, with Löwdin's projections of the states", "program": "our DFT code", "known_error": "In our tests on 61 crystals, our DFT code and VASP agreed within 0.05 eV on a centre and 1 point on a share nine times in ten, but another choice of orbitals often changes a share by 10 to 60% of itself, and typically moves a centre by 0.1 eV, or by 0.3 for an early metal's d and 0.7 for a metal's p."}, "notes": ["Our DFT code projects the states on free atoms' orbitals, made orthogonal by Löwdin's method, and our own script averages over energy, so counts and shares are approximate.", "A shell's centre is the mean energy of the middle 80% of its filled states, over all its element's atoms, and its marks are the means around their 10% and 90% points. Its count includes its share of the bonds, so a formally empty shell has one too.", "Energies are from the Fermi level, and states are counted down to −17 eV. A shell may have gaps between its marks, so its centre is a mean and needn't be a level. Weight in a distant band can pull a mark far out, and the centre too.", "Densities of states are of both spins, and are converged to about 5%, except beside narrow peaks and in dips. Those at the Fermi level are averaged over about 0.1 eV, so beside a steep edge they take in its tail.", "The rest of the states lies in shells that aren't named, such as most elements' outer s, or in no orbital, as between the atoms. Most metals' empty p shells aren't projected on, so their neighbours' counts and shares take in part of that weight.", "These states are calculated without spin–orbit coupling, which would split Te 5p.", "The remaining notes are on the crystal's structure and ground state.", "A real form can lie above another if it is made at high pressure or temperature. DFT can also misrank two forms, as r²SCAN puts rutile above anatase, and hcp Co above bcc.", "r²SCAN+rVV10 can give a metal moments that are too large, or that the real one lacks, and can choose the wrong order.", "r²SCAN's large moments on V made several metals' volumes over 5% too large in our tests."], "caution": "The crystal's structure or ground state is in some doubt; see the notes after the results.", "values": {"filled_shells": {"V 3d": {"electrons_per_atom": 3.9, "centre_eV": -1.56, "lower_mark_eV": -4.2, "upper_mark_eV": -0.3}, "Te 5s": {"electrons_per_atom": 1.9, "centre_eV": -11.03, "lower_mark_eV": -12.0, "upper_mark_eV": -8.1}, "Te 5p": {"electrons_per_atom": 4.3, "centre_eV": -2.68, "lower_mark_eV": -4.6, "upper_mark_eV": -0.9}}, "states_at_the_fermi_level_per_eV_per_atom": 0.53, "mean_states_per_eV_per_atom_in_ranges_from_the_fermi_level": {"−1.5 to 0 eV": 0.89, "−0.3 to 0 eV": 0.76, "0 to 0.3 eV": 0.37, "0 to 1.5 eV": 0.54}, "shares_at_the_fermi_level_percent": {"V 3d": 60, "Te 5p": 37, "Te 5s": 1, "the rest": 2}, "states_at_the_fermi_level_per_eV_per_atom_of_its_element": {"V 3d": 0.96, "Te 5s": 0.009, "Te 5p": 0.29}}, "structure": {"cell": {"a": 14.32, "b": 3.788, "c": 9.067, "beta": 108.32}, "sites": [["V", "2a", 0, 0, 0], ["V", "4i", 0.3516, 0, 0.6946], ["Te", "4i", 0.0158, 0, 0.3064], ["Te", "4i", 0.2956, 0, 0.3733], ["Te", "4i", 0.3583, 0, 0.9842]], "relaxed_in": "r²SCAN+rVV10", "starting_structure": "a calculated one from the Materials Project"}, "ground_state": {"method": "r²SCAN+rVV10", "program": "our DFT code", "energy_above_hull_meV_per_atom": 93, "magnetic_order": "ferromagnetic", "kind_of_order_is_decided_in_this_method": false}, "notes_on_the_results": {"notes": ["Within 1.5 eV of the Fermi level the density of states, per eV and atom and averaged over about 0.1 eV, is highest (1.14) at the lower end of that range. Within 1.5 eV of the Fermi level it is lowest (0.34) at +0.20 eV.", "The remaining notes are on the crystal's structure and ground state.", "The crystal lies 93 meV per atom above another structure of this formula, one built by analogy with a form of MnTe₂, in space group Pa-3.", "The magnetic order is undecided, since the lowest states are too close to rank with confidence."]}, "run_times": {"this_property": ["Our DFT code, r²SCAN+rVV10 single point with density of states (9 atoms, 400 k-points, 2,592-point k-mesh for the density of states, spin-polarised): 2.2 min on 16 vCPUs (AMD EPYC)."]}}